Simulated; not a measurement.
{"formula": "SrTaNbIr2", "space_group": "I-4m2", "property": "orbital make-up of the electronic states", "method": {"name": "r²SCAN, with Löwdin's projections of the states", "program": "our DFT code", "known_error": "In our tests on 61 crystals, our DFT code and VASP agreed within 0.05 eV on a centre and 1 point on a share nine times in ten, but another choice of orbitals often changes a share by 10 to 60% of itself, and typically moves a centre by 0.1 eV, or by 0.3 for an early metal's d and 0.7 for a metal's p."}, "notes": ["Our DFT code projects the states on free atoms' orbitals, made orthogonal by Löwdin's method, and our own script averages over energy, so counts and shares are approximate.", "A shell's centre is the mean energy of the middle 80% of its filled states, over all its element's atoms, and its marks are the means around their 10% and 90% points. Its count includes its share of the bonds, so a formally empty shell has one too.", "Energies are from the Fermi level, and states are counted down to −12 eV, or −17 for Ta 5d and Nb 4d. A shell may have gaps between its marks, so its centre is a mean and needn't be a level. Weight in a distant band can pull a mark far out, and the centre too.", "Densities of states are of both spins, and are converged to about 5%, except beside narrow peaks and in dips. Those at the Fermi level are averaged over about 0.1 eV, so beside a steep edge they take in its tail.", "The rest of the states lies in shells that aren't named, such as most elements' outer s, or in no orbital, as between the atoms. Most metals' empty p shells aren't projected on, so their neighbours' counts and shares take in part of that weight.", "The empty d shell of Sr is projected on for the shares, and not for the counts.", "The d shell of Sr is wide enough to take in part of the neighbours' states, so its weight at the Fermi level can be too high.", "These states are calculated without spin–orbit coupling, which would split Ir 5d and Ta 5d."], "structure": {"cell": {"a": 4.482, "c": 10.599}, "sites": [["Sr", "2a", 0, 0, 0], ["Ta", "2c", 0, 0.5, 0.25], ["Nb", "2d", 0, 0.5, 0.75], ["Ir", "4e", 0, 0, 0.3719]], "relaxed_in": "r²SCAN", "starting_structure": "a calculated one from the Alexandria database"}, "values": {"filled_shells": {"Ta 5d": {"electrons_per_atom": 4.0, "centre_eV": -2.89, "lower_mark_eV": -4.8, "upper_mark_eV": -0.6}, "Nb 4d": {"electrons_per_atom": 4.3, "centre_eV": -2.86, "lower_mark_eV": -4.8, "upper_mark_eV": -0.6}, "Ir 5d": {"electrons_per_atom": 7.9, "centre_eV": -3.68, "lower_mark_eV": -4.7, "upper_mark_eV": -2.1}}, "states_at_the_fermi_level_per_eV_per_atom": 0.55, "mean_states_per_eV_per_atom_in_ranges_from_the_fermi_level": {"−1.5 to 0 eV": 0.57, "−0.3 to 0 eV": 0.34, "0 to 0.3 eV": 0.65, "0 to 1.5 eV": 0.92}, "shares_at_the_fermi_level_percent": {"Nb 4d": 26, "Ta 5d": 23, "Sr 4d": 18, "Ir 5d": 15, "the rest": 18}, "states_at_the_fermi_level_per_eV_per_atom_of_its_element": {"Sr 4d": 0.49, "Ta 5d": 0.64, "Nb 4d": 0.71, "Ir 5d": 0.2}}, "ground_state": {"method": "r²SCAN", "program": "our DFT code", "energy_above_hull_meV_per_atom": 0, "magnetic_order": "none"}, "notes_on_the_results": {"notes": ["Within 1.5 eV of the Fermi level the density of states, per eV and atom and averaged over about 0.1 eV, is highest (1.77) at +1.40 eV. Within 1.5 eV of the Fermi level it is lowest (0.23) at −0.25 eV."]}, "run_times": {"this_property": ["Our DFT code, r²SCAN single point with density of states, 2 runs (5 atoms, 9×9×9 k-mesh, 16×16×16 k-mesh for the density of states): 61 to 70 s each on 4 vCPUs (AMD EPYC).", "Of these, the runs added for the analysis of the shells (methods run: r²SCAN) used 4.7 vCPU-minutes.", "Of these, the runs added for the analysis of the Fermi level (methods run: r²SCAN) used 4.1 vCPU-minutes.", "A calculation may also rest on runs that weren't added for it."]}}